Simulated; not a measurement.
{"material": "NaTa₀.₅Sb₀.₅O₃/LaAl₀.₅Sc₀.₅O₃ on LaAl₀.₅Sc₀.₅O₃(001)", "family": "junctions of perovskite oxides", "design": {"substrate": "LaAl0.5Sc0.5O3", "face": "001", "first": "NaTa0.5Sb0.5O3", "second": "LaAl0.5Sc0.5O3"}, "junction": "NaTa₀.₅Sb₀.₅O₃/LaAl₀.₅Sc₀.₅O₃ on LaAl₀.₅Sc₀.₅O₃(001)", "structure": "perovskite", "substrate": "LaAl₀.₅Sc₀.₅O₃", "face": "(001)", "method": {"program": "dft", "version": "0.2.0 for most permittivities and relaxations of superlattices", "settings": "PAW at 520 eV. Each layer is relaxed in r²SCAN as a strained bulk crystal. Its band edges are those of a dielectric-dependent hybrid, which is PBE0 with its share of exact exchange set once to the inverse of the layer's electronic permittivity in r²SCAN. r²SCAN adds the shifts from a finer k-mesh and from spin–orbit coupling. The potentials at the atoms of an r²SCAN superlattice line up the two layers, whose middles are held while the interfaces relax, and the barriers are the mean of its two interfaces'."}, "check_against_measurements": {"summary": "The barrier for holes was compared with five measured junctions (Schafranek et al., 2011; Treske et al., 2015; Baniecki et al., 2017; Kim et al., 2019; Hoffmann et al., 2026), which are too few for a verdict. Two of the five are photoemission values that their authors think 0.3 and 0.4 eV too small, and two more junctions were left out since laboratories disagree. Its mean error was 0.58 eV in a value, more than the measured values' mean size of 0.34 eV, and 0.43 eV in a change between two junctions, which beats predicting no change (0.73 eV) only through one of the five. Two barriers calculated as 1.1 eV were measured as 0.16 and 0.30 eV, and one calculated as −0.54 eV as 0.15 eV. HSE06, which hadn't been chosen beforehand, did better on the same five, with 0.37 eV in a value and 0.16 eV in a change. The barrier for electrons did worse than predicting no change, with a mean error of 1.2 eV on six junctions, whose values were derived from valence offsets and gaps, or from tunnelling fits that their authors call underestimates (Kim et al., 2017 and 2019; Cho et al., 2021). Alloys and the gaps are unchecked.", "properties": {"barrier for holes": {"bar": "missed, with too few cases, an error in a change of 0.43 eV, against a bar of 0.35 and 0.73 for predicting no change, and an error in a value of 0.58 eV, against a bar of 0.17", "least_change_taken_as_resolved": "0.75 eV"}}, "failed": {"barrier for electrons": "an error in a change of 0.83 eV, against a bar of 0.13 and 0.27 for predicting no change"}}, "warnings": "An alloy is one small ordered cell, the interfaces are undoped, and the atoms don't vibrate. Whether a layer could be grown, or would relax its strain, separate or take another structure, is untested. Each bulk layer keeps a centre of inversion, so a ferroelectric is calculated unpolarised. The superlattice's free planes can polarise. In five junctions with a titanate, barring their moves in the plane changed the r²SCAN line-up by up to 0.05 eV. Relaxed in the DFT code's r²SCAN, eleven alloys' lattice constants lay from 0.1% below to 0.8% above the interpolated ones, so an alloy's strains can be out by that much. Two B cations in equal amounts are in rock-salt order, whose gap may be far from a random alloy's. The layers share an AO plane at one interface and a BO₂ plane at the other, and the barriers are the mean of the two. Those planes leave no charge even where the cations' valences differ, so any electron gas is left out.", "definitions": "The barrier for electrons is the second layer's conduction edge less the first's, and that for holes is the first's valence edge less the second's. Of the four methods, the last is the result, and the only one that the check against measurements speaks of. The substrate only sets the lattice in the plane. Strain is positive under tension, against a lattice that in an alloy is interpolated linearly between calculated ones.", "barriers_from_the_first_layer_into_the_second_eV": {"r²SCAN": {"electrons": 1.718, "holes": -0.273}, "HSE06": {"electrons": 1.783, "holes": -0.31}, "dielectric-dependent hybrid": {"electrons": 1.7, "holes": -0.474}, "that hybrid with spin–orbit coupling": {"electrons": 1.715, "holes": -0.481}}, "calculated_alignment": "staggered (type II)", "layers": [{"material": "NaTa₀.₅Sb₀.₅O₃", "is_an_ordered_model_of_an_alloy": true, "strains_along_the_cell_vectors_in_the_plane_percent": [1.65, 1.65], "principal_strains_in_the_plane_percent": [1.65, 1.65], "strain_along_the_growth_percent": -0.31, "mean_bonds_A": {"Ta–O": 1.986, "Sb–O": 1.983}, "mean_B_O_B_angles_degrees": {"in the plane": 159.6, "across the plane": 156.0}, "electronic_permittivity_r2scan": 4.06, "share_of_exact_exchange": 0.246, "orbitals_of_the_edges_r2scan": {"valence": {"O 2p": 0.998}, "conduction": {"O 2s": 0.151, "O 2p": 0.153, "Ta 6s": 0.009, "Ta 5d": 0.37, "Sb 5s": 0.315}}, "gap_eV": {"r²SCAN": 3.395, "HSE06": 4.445, "dielectric-dependent hybrid": 5.168, "that hybrid with spin–orbit coupling": 5.165}, "structure_before_relaxing_A": {"symbols": ["O", "O", "O", "O", "O", "O", "O", "O", "O", "O", "O", "O", "Ta", "Sb", "Sb", "Ta", "Na", "Na", "Na", "Na"], "cell": [[5.548, 0.0, 0.0], [0.0, 5.548, 0.0], [0.0, 0.0, 7.643624]], "positions": [[1.2483, 1.5257, -0.191085], [4.0223, 1.2483, 0.191085], [1.5257, 4.2997, -0.191085], [4.2997, 4.0223, 0.191085], [0.277408, 0.0, 1.910906], [2.496592, 2.774, 1.910906], [1.2483, 1.5257, 4.012897], [4.0223, 1.2483, 3.630727], [1.5257, 4.2997, 4.012897], [4.2997, 4.0223, 3.630727], [-0.277408, 0.0, 5.732718], [3.051408, 2.774, 5.732718], [0.0, 0.0, 0.0], [2.774, 2.774, 0.0], [0.0, 0.0, 3.821812], [2.774, 2.774, 3.821812], [2.774, 0.0, 1.910906], [0.0, 2.774, 1.910906], [2.774, 0.0, 5.732718], [0.0, 2.774, 5.732718]]}, "structure_after_relaxing_A": {"symbols": ["O", "O", "O", "O", "O", "O", "O", "O", "O", "O", "O", "O", "Ta", "Sb", "Sb", "Ta", "Na", "Na", "Na", "Na"], "cell": [[5.548, 0.0, 0.0], [0.0, 5.548, 0.0], [-0.001434, 0.0, 7.694705]], "positions": [[1.23643, 1.533748, 7.408432], [4.010871, 1.23882, 0.282618], [1.535695, 4.30918, 7.412086], [4.310136, 4.014252, 0.286272], [0.404526, 0.060424, 1.928199], [2.368757, 2.834424, 1.919153], [1.236154, 1.53518, 4.129971], [4.011147, 1.240252, 3.56108], [1.535419, 4.307748, 4.133624], [4.310412, 4.01282, 3.564734], [5.14204, -0.060424, 5.766506], [3.177809, 2.713576, 5.775551], [0.0, 0.0, -0.0], [2.774, 2.774, -0.0], [-0.000717, 0.0, 3.847352], [2.773283, 2.774, 3.847352], [2.805912, -0.112263, 1.922341], [-0.032629, 2.661737, 1.925012], [2.740654, 0.112263, 5.772364], [0.031195, 2.886263, 5.769693]]}}, {"material": "LaAl₀.₅Sc₀.₅O₃", "is_an_ordered_model_of_an_alloy": true, "strains_along_the_cell_vectors_in_the_plane_percent": [0.0, 0.0], "principal_strains_in_the_plane_percent": [0.0, 0.0], "strain_along_the_growth_percent": 0.07, "mean_bonds_A": {"Al–O": 1.919, "Sc–O": 2.08}, "mean_B_O_B_angles_degrees": {"in the plane": 158.4, "across the plane": 156.2}, "electronic_permittivity_r2scan": 4.55, "share_of_exact_exchange": 0.22, "orbitals_of_the_edges_r2scan": {"valence": {"O 2p": 0.953, "La 5p": 0.021, "La 5d": 0.021}, "conduction": {"O 2p": 0.031, "Sc 3d": 0.364, "La 5d": 0.08, "La 4f": 0.521}}, "gap_eV": {"r²SCAN": 4.839, "HSE06": 5.918, "dielectric-dependent hybrid": 6.395, "that hybrid with spin–orbit coupling": 6.399}, "structure_before_relaxing_A": {"symbols": ["O", "O", "O", "O", "O", "O", "O", "O", "O", "O", "O", "O", "Al", "Sc", "Sc", "Al", "La", "La", "La", "La"], "cell": [[5.548, 0.0, 0.0], [0.0, 5.548, 0.0], [0.0, 0.0, 7.846]], "positions": [[1.2483, 1.5257, -0.196151], [4.0223, 1.2483, 0.196151], [1.5257, 4.2997, -0.196151], [4.2997, 4.0223, 0.196151], [0.277398, 0.0, 1.9615], [2.496602, 2.774, 1.9615], [1.2483, 1.5257, 4.119151], [4.0223, 1.2483, 3.726849], [1.5257, 4.2997, 4.119151], [4.2997, 4.0223, 3.726849], [-0.277398, 0.0, 5.8845], [3.051398, 2.774, 5.8845], [0.0, 0.0, 0.0], [2.774, 2.774, 0.0], [0.0, 0.0, 3.923], [2.774, 2.774, 3.923], [2.774, 0.0, 1.9615], [0.0, 2.774, 1.9615], [2.774, 0.0, 5.8845], [0.0, 2.774, 5.8845]]}, "structure_after_relaxing_A": {"symbols": ["O", "O", "O", "O", "O", "O", "O", "O", "O", "O", "O", "O", "Al", "Sc", "Sc", "Al", "La", "La", "La", "La"], "cell": [[5.548, 0.0, 0.0], [0.0, 5.548, 0.0], [0.038639, 0.0, 7.851215]], "positions": [[1.213009, 1.486229, 7.542552], [4.079433, 1.183917, 0.306341], [1.507206, 4.364083, 7.544874], [4.373629, 4.061771, 0.308663], [0.416712, 0.065029, 1.880535], [2.376608, 2.839029, 2.045072], [1.324752, 1.590083, 4.231948], [3.96769, 1.287771, 3.616944], [1.618948, 4.260229, 4.234271], [4.261886, 3.957917, 3.619267], [5.169927, -0.065029, 5.97068], [3.210031, 2.708971, 5.806143], [0.0, -0.0, 0.0], [2.774, 2.774, -0.0], [0.019319, -0.0, 3.925608], [2.793319, 2.774, 3.925608], [2.818776, -0.12662, 1.969348], [-0.025457, 2.64738, 1.95626], [2.767863, 0.12662, 5.881867], [0.064095, 2.90062, 5.894955]]}}], "superlattice": {"thicknesses_A": {"LaAl₀.₅Sc₀.₅O₃": 21.6, "NaTa₀.₅Sb₀.₅O₃": 25.0}, "atoms_held": [1, 3, 6, 8, 11, 14, 17, 20, 23, 26, 29, 31, 34, 36, 39, 42, 45, 48, 51, 53, 56, 59, 63, 66, 70, 73, 76, 79, 82, 85, 89, 92, 95, 98, 102, 105, 108, 111, 115, 118], "structure_before_relaxing_A": {"symbols": ["O", "O", "O", "O", "O", "O", "O", "O", "O", "O", "O", "O", "O", "O", "O", "O", "O", "O", "O", "O", "O", "O", "O", "O", "O", "O", "O", "O", "O", "O", "O", "O", "O", "Al", "Al", "Al", "Sc", "Sc", "Sc", "Sc", "Sc", "Al", "Al", "Al", "La", "La", "La", "La", "La", "La", "La", "La", "La", "La", "La", "O", "O", "O", "O", "O", "O", "O", "O", "O", "O", "O", "O", "O", "O", "O", "O", "O", "O", "O", "O", "O", "O", "O", "O", "O", "O", "O", "O", "O", "O", "O", "O", "O", "O", "O", "O", "O", "O", "O", "Ta", "Ta", "Ta", "Sb", "Sb", "Sb", "Sb", "Sb", "Sb", "Sb", "Ta", "Ta", "Ta", "Na", "Na", "Na", "Na", "Na", "Na", "Na", "Na", "Na", "Na", "Na", "Na", "Na"], "cell": [[5.548, 0.0, 0.0], [0.0, 5.548, 0.0], [0.101597, 0.0, 46.598632]], "positions": [[1.275967, 1.486229, 46.289969], [1.213009, 1.486229, 7.542552], [1.251648, 1.486229, 15.393767], [4.118072, 1.183917, 8.157556], [4.156711, 1.183917, 16.008771], [1.570164, 4.364083, 46.292291], [1.507206, 4.364083, 7.544874], [1.545845, 4.364083, 15.396089], [4.412268, 4.061771, 8.159878], [4.450907, 4.061771, 16.011093], [0.416712, 0.065029, 1.880535], [0.455351, 0.065029, 9.73175], [0.49399, 0.065029, 17.582965], [2.376608, 2.839029, 2.045072], [2.415247, 2.839029, 9.896287], [2.453886, 2.839029, 17.747502], [1.324752, 1.590083, 4.231948], [1.363391, 1.590083, 12.083163], [1.40203, 1.590083, 19.934378], [3.96769, 1.287771, 3.616944], [4.006329, 1.287771, 11.468159], [4.044968, 1.287771, 19.319374], [1.618948, 4.260229, 4.234271], [1.657587, 4.260229, 12.085486], [1.696226, 4.260229, 19.936701], [4.261886, 3.957917, 3.619267], [4.300525, 3.957917, 11.470482], [4.339164, 3.957917, 19.321697], [5.169927, 5.482971, 5.97068], [5.208566, 5.482971, 13.821895], [3.210031, 2.708971, 5.806143], [3.24867, 2.708971, 13.657358], [3.287309, 2.708971, 21.508573], [0.0, 0.0, -0.0], [0.038639, 0.0, 7.851215], [0.077278, 0.0, 15.70243], [2.812639, 2.774, 7.851215], [2.851278, 2.774, 15.70243], [0.019319, 0.0, 3.925608], [0.057958, 0.0, 11.776823], [0.096597, 0.0, 19.628038], [2.793319, 2.774, 3.925608], [2.831958, 2.774, 11.776823], [2.870597, 2.774, 19.628038], [2.818776, 5.42138, 1.969348], [2.857415, 5.42138, 9.820563], [2.896054, 5.42138, 17.671778], [5.522543, 2.64738, 1.95626], [5.561182, 2.64738, 9.807475], [0.051821, 2.64738, 17.65869], [2.767863, 0.12662, 5.881867], [2.806502, 0.12662, 13.733082], [0.064095, 2.90062, 5.894955], [0.102734, 2.90062, 13.74617], [0.141373, 2.90062, 21.597385], [1.343763, 1.533748, 23.228245], [1.342329, 1.533748, 30.92295], [1.340895, 1.533748, 38.617655], [4.11677, 1.23882, 23.797136], [4.115336, 1.23882, 31.491841], [4.113902, 1.23882, 39.186546], [4.010871, 1.23882, 0.282618], [1.643028, 4.30918, 23.231899], [1.641594, 4.30918, 30.926604], [1.64016, 4.30918, 38.621309], [4.416035, 4.014252, 23.80079], [4.414601, 4.014252, 31.495495], [4.413167, 4.014252, 39.1902], [4.310136, 4.014252, 0.286272], [0.510425, 0.060424, 25.442717], [0.508991, 0.060424, 33.137422], [0.507557, 0.060424, 40.832127], [2.474656, 2.834424, 25.433671], [2.473222, 2.834424, 33.128376], [2.471788, 2.834424, 40.823081], [1.342053, 1.53518, 27.644489], [1.340619, 1.53518, 35.339194], [1.339185, 1.53518, 43.033899], [4.117046, 1.240252, 27.075598], [4.115612, 1.240252, 34.770303], [4.114178, 1.240252, 42.465008], [1.641318, 4.307748, 27.648142], [1.639884, 4.307748, 35.342847], [1.63845, 4.307748, 43.037552], [4.416311, 4.01282, 27.079252], [4.414877, 4.01282, 34.773957], [4.413443, 4.01282, 42.468662], [5.249373, 5.487576, 21.586319], [5.247939, 5.487576, 29.281024], [5.246505, 5.487576, 36.975729], [5.245071, 5.487576, 44.670434], [3.283708, 2.713576, 29.290069], [3.282274, 2.713576, 36.984774], [3.28084, 2.713576, 44.679479], [0.105899, 0.0, 23.514518], [0.104465, 0.0, 31.209223], [0.103031, 0.0, 38.903928], [2.879899, 2.774, 23.514518], [2.878465, 2.774, 31.209223], [2.877031, 2.774, 38.903928], [2.774, 2.774, 0.0], [0.105182, 0.0, 27.36187], [0.103748, 0.0, 35.056575], [0.102314, 0.0, 42.75128], [2.879182, 2.774, 27.36187], [2.877748, 2.774, 35.056575], [2.876314, 2.774, 42.75128], [2.911811, 5.435737, 25.436859], [2.910377, 5.435737, 33.131564], [2.908943, 5.435737, 40.826269], [0.07327, 2.661737, 25.43953], [5.619836, 2.661737, 33.134235], [5.618402, 2.661737, 40.82894], [2.847987, 0.112263, 21.592177], [2.846553, 0.112263, 29.286882], [2.845119, 0.112263, 36.981587], [2.843685, 0.112263, 44.676292], [0.137094, 2.886263, 29.284211], [0.13566, 2.886263, 36.978916], [0.134226, 2.886263, 44.673621]]}, "structure_after_relaxing_A": {"symbols": ["O", "O", "O", "O", "O", "O", "O", "O", "O", "O", "O", "O", "O", "O", "O", "O", "O", "O", "O", "O", "O", "O", "O", "O", "O", "O", "O", "O", "O", "O", "O", "O", "O", "Al", "Al", "Al", "Sc", "Sc", "Sc", "Sc", "Sc", "Al", "Al", "Al", "La", "La", "La", "La", "La", "La", "La", "La", "La", "La", "La", "O", "O", "O", "O", "O", "O", "O", "O", "O", "O", "O", "O", "O", "O", "O", "O", "O", "O", "O", "O", "O", "O", "O", "O", "O", "O", "O", "O", "O", "O", "O", "O", "O", "O", "O", "O", "O", "O", "O", "Ta", "Ta", "Ta", "Sb", "Sb", "Sb", "Sb", "Sb", "Sb", "Sb", "Ta", "Ta", "Ta", "Na", "Na", "Na", "Na", "Na", "Na", "Na", "Na", "Na", "Na", "Na", "Na", "Na"], "cell": [[5.548, 0.0, 0.0], [0.0, 5.548, 0.0], [0.101597, 0.0, 46.598632]], "positions": [[1.611056, 1.225709, 46.49736], [1.213009, 1.486229, 7.542552], [1.234378, 1.496134, 15.395479], [4.118072, 1.183917, 8.157556], [4.138932, 1.169187, 16.00756], [1.3833, 4.016683, 46.486255], [1.507206, 4.364083, 7.544874], [1.546654, 4.369237, 15.381151], [4.412268, 4.061771, 8.159878], [4.452977, 4.055299, 15.99117], [0.304241, -0.023485, 1.847761], [0.455351, 0.065029, 9.73175], [0.479377, 0.037043, 17.56509], [2.456544, 2.775217, 1.973893], [2.415247, 2.839029, 9.896287], [2.474373, 2.839324, 17.716322], [1.298209, 1.623974, 4.158704], [1.363391, 1.590083, 12.083163], [1.422617, 1.546136, 19.823315], [3.926882, 1.260391, 3.647574], [4.006329, 1.287771, 11.468159], [4.123723, 1.374006, 19.305068], [1.646077, 4.277377, 4.15148], [1.657587, 4.260229, 12.085486], [1.594683, 4.149906, 19.878838], [4.287271, 3.921351, 3.648286], [4.300525, 3.957917, 11.470482], [4.292382, 3.974081, 19.361227], [5.182332, 5.480361, 5.957252], [5.208566, 5.482971, 13.821895], [3.184804, 2.712014, 5.802821], [3.24867, 2.708971, 13.657358], [3.260889, 2.650105, 21.606112], [0.039206, -0.029207, -0.073129], [0.038639, 0.0, 7.851215], [0.0701, -0.002595, 15.696043], [2.812639, 2.774, 7.851215], [2.852299, 2.77969, 15.695993], [-0.006224, 0.011194, 3.894451], [0.057958, 0.0, 11.776823], [0.108229, -0.012268, 19.592918], [2.815975, 2.775821, 3.934194], [2.831958, 2.774, 11.776823], [2.843786, 2.756145, 19.581546], [2.758031, 5.506534, 1.932087], [2.857415, 5.42138, 9.820563], [2.893372, 5.44482, 17.712755], [5.544615, 2.751233, 1.931792], [5.561182, 2.64738, 9.807475], [0.059062, 2.660946, 17.632129], [2.766339, 0.122497, 5.868884], [2.806502, 0.12662, 13.733082], [0.062679, 2.90471, 5.885727], [0.102734, 2.90062, 13.74617], [0.143573, 2.837078, 21.356804], [1.291522, 1.551574, 23.25071], [1.342329, 1.533748, 30.92295], [1.342171, 1.535012, 38.629905], [4.095487, 1.201514, 23.872838], [4.115336, 1.23882, 31.491841], [4.112189, 1.23944, 39.189375], [4.229444, 1.405003, 0.360022], [1.611286, 4.265214, 23.174339], [1.641594, 4.30918, 30.926604], [1.643764, 4.311559, 38.633613], [4.459597, 3.930025, 23.790088], [4.414601, 4.014252, 31.495495], [4.416299, 4.010939, 39.193085], [4.109399, 4.181652, 0.349006], [0.533054, 0.028811, 25.470344], [0.508991, 0.060424, 33.137422], [0.480852, 0.060227, 40.862525], [2.470797, 2.856526, 25.431955], [2.473222, 2.834424, 33.128376], [2.483405, 2.835445, 40.824663], [1.348493, 1.530334, 27.646093], [1.340619, 1.53518, 35.339194], [1.345312, 1.554507, 43.04024], [4.124745, 1.240752, 27.075354], [4.115612, 1.240252, 34.770303], [4.115232, 1.24056, 42.497129], [1.645792, 4.298157, 27.671687], [1.639884, 4.307748, 35.342847], [1.661004, 4.317183, 43.041892], [4.414324, 4.011441, 27.084679], [4.414877, 4.01282, 34.773957], [4.423951, 4.01339, 42.502335], [5.249565, 5.524733, 21.666906], [5.24077, 5.487451, 29.282264], [5.246505, 5.487576, 36.975729], [5.283761, 5.506909, 44.73972], [3.291275, 2.705723, 29.290901], [3.282274, 2.713576, 36.984774], [3.290875, 2.735767, 44.677899], [0.065249, -0.022611, 23.54021], [0.104465, 0.0, 31.209223], [0.105055, 0.00102, 38.931966], [2.875893, 2.744456, 23.515926], [2.878465, 2.774, 31.209223], [2.879767, 2.775357, 38.903684], [2.772494, 2.734276, -0.045306], [0.109918, -0.00857, 27.37508], [0.103748, 0.0, 35.056575], [0.107224, 0.004105, 42.829154], [2.882881, 2.768511, 27.371696], [2.877748, 2.774, 35.056575], [2.881, 2.774498, 42.737604], [2.898874, 5.412686, 25.50457], [2.910377, 5.435737, 33.131564], [2.910417, 5.442635, 40.852175], [0.079381, 2.636784, 25.492666], [5.619836, 2.661737, 33.134235], [5.623079, 2.663647, 40.853843], [2.847305, 0.083993, 21.332745], [2.849116, 0.111547, 29.307223], [2.845119, 0.112263, 36.981587], [2.889749, 0.042405, 44.67744], [0.140492, 2.883089, 29.299208], [0.13566, 2.886263, 36.978916], [0.124618, 2.878306, 44.664608]]}}, "run_times": ["r²SCAN relaxation of a strained layer in the DFT code, 4 runs (20 atoms): 24 to 95 s each on 16 vCPUs (AMD EPYC, Intel Xeon).", "r²SCAN bands and permittivity of a strained layer in the DFT code, 2 runs (20 atoms): 53 to 79 s each on 16 vCPUs (AMD EPYC, Intel Xeon).", "r²SCAN, HSE06, dielectric-dependent hybrid and spin–orbit levels of a strained layer in the DFT code, 2 runs (20 atoms): 164 to 181 s each on 16 vCPUs (Intel Xeon).", "r²SCAN relaxation of the superlattice (120 atoms): 423 s on 16 vCPUs (Intel Xeon)."]}